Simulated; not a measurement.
{"formula": "KPuGe2Br8", "space_group": "P-1", "property": "effective masses", "method": {"name": "r²SCAN+rVV10 without spin–orbit coupling or phonons, as the bare bands' conductivity masses, averaged over each edge's carriers at 300 K", "program": "The DFT code and BoltzTraP2 26.3.1"}, "notes": ["A carrier's mass is the harmonic mean over directions.", "The distance to the next band is the least at one k-point, among the states within 0.1 eV of the edge.", "A density-of-states mass is that of one band with both spins which would hold as many carriers.", "The moments are held in their order, which a real crystal may have lost at 300 K. Another order, even of nearly the same energy, can halve or double a heavy mass.", "Values are capped at 50 mₑ. A heavier mass is only rough, and the interpolation's noise can make it far too light.", "In reality an actinide's 5f bands are much changed by spin–orbit coupling and by correlation, which are left out, so the figures for any edge that is made of them are only a rough guide.", "Coordinates of k are in the reciprocal axes of the conventional cell.", "The remaining notes are on the crystal's structure and ground state.", "A partly filled 5f shell has several states in r²SCAN, and a calculation can end in one that is up to 0.1 eV per atom above the lowest, with another gap and another ranking of the magnetic orders.", "r²SCAN puts the filled 5f levels of plutonium too high and the empty ones too low, so the real gap may be much wider than r²SCAN's, as it was by 1.5 to 2 eV in our tests of three dioxides.", "With spin–orbit coupling a gap in r²SCAN+rVV10 is usually too narrow, so it needn't be nearer the real one than the gap without.", "r²SCAN+rVV10 can choose the wrong magnetic order, or give one to a crystal that really has none."], "caution": "Some of these results are doubtful; see the notes after them.", "values": {"electron_mass_mₑ": 23, "electron_masses_by_direction_mₑ": {"at 3° from b": 12, "at 2° from a": 26, "normal to the ab plane": "over 50"}, "electron_density_of_states_mass_mₑ": 11, "effective_density_of_conduction_states_at_300_K_per_cm3": 9e+20, "conduction_bottom_at": "zone-boundary point k = (0.5, 0.5, 0)", "distance_to_the_next_conduction_band_of_its_spin_eV": 0.0, "distance_to_the_conduction_bottom_of_the_other_spin_eV": 1.45, "hole_mass_mₑ": "over 50", "hole_masses_by_direction_mₑ": {"at 16° from the normal to the bc plane": "over 50", "at 16° from b": "over 50", "at 2° from c": "over 50"}, "hole_density_of_states_mass_mₑ": 17, "effective_density_of_valence_states_at_300_K_per_cm3": 1.8e+21, "valence_top_at": "Γ", "distance_to_the_next_valence_band_of_its_spin_eV": 0.16, "distance_to_the_valence_top_of_the_other_spin_eV": 0.86}, "structure": {"cell": {"a": 6.415, "b": 7.1, "c": 9.002, "alpha": 85.32, "beta": 87.23, "gamma": 88.43}, "sites": [["K", "1a", 0, 0, 0], ["Pu", "1b", 0, 0, 0.5], ["Ge", "2i", 0.479, 0.474, 0.2483], ["Br", "2i", 0.2489, 0.8261, 0.275], ["Br", "2i", 0.2455, 0.3415, 0.4766], ["Br", "2i", 0.2744, 0.856, 0.7267], ["Br", "2i", 0.2567, 0.3728, 0.055]], "relaxed_in": "r²SCAN+rVV10", "starting_structure": "a calculated one from the Alexandria database"}, "ground_state": {"method": "r²SCAN+rVV10", "program": "dft", "energy_above_hull_meV_per_atom": 67, "magnetic_order": "ferromagnetic", "kind_of_order_is_decided_in_this_method": false}, "notes_on_the_results": {"notes": ["Electrons, whose edge lies at the zone-boundary point k = (0.5, 0.5, 0): 11.8 mₑ at 3° from b, 26.5 at 2° from a and 180 normal to the ab plane, with a harmonic mean of 23.5. Their density-of-states mass, that of one band with both spins which would hold as many carriers as all their valleys do, is 10.9 mₑ. At the edge's own wavevector, the next band of its spin lies 0.07 eV higher. Among the states within 0.1 eV of the edge, that vertical distance falls to zero. The other spin's edge lies about 1.45 eV higher.", "Holes, whose edge lies at Γ: 820 mₑ at 16° from the normal to the bc plane, 1800 at 16° from b and 11000 at 2° from c, with a harmonic mean of 1600. Their density-of-states mass, that of one band with both spins which would hold as many carriers as all their valleys do, is 17.2 mₑ. At the edge's own wavevector, the next band of its spin lies 0.17 eV lower. Among the states within 0.1 eV of the edge, that vertical distance falls to about 0.16 eV. The other spin's edge lies about 0.86 eV lower.", "HSE06 puts the conduction bottom at zone-boundary point k = (0.5, 0.5, 0.5), so the electrons' masses may differ from these.", "HSE06 puts the valence top at zone-boundary point k = (0, 0.5, 0.5), so the holes' masses may differ from these.", "The gap of these bands, 1.05 eV, is well under HSE06's, 2.95, so their edges may be other states than the real ones, or have other shapes.", "The remaining notes are on the crystal's structure and ground state.", "The ground state's moments on plutonium are the spins alone, without the orbital moments that spin–orbit coupling brings. The real moments on plutonium, and their order, may be quite different, or they may vanish.", "The magnetic order is undecided, since the lowest states are too close to rank with confidence."], "on_the_method": {"known_error": "We have no test on magnets or on bands as narrow as its electrons' and holes', whose masses depend strongly on the functional, and whose real carriers often hop as small polarons."}}, "run_times": {"this_property": ["r²SCAN+rVV10 single point with band energies, 5 runs (12 atoms, 96 k-points, spin-polarised): from 61 s (bands at 1 k-point) to 2.7 min (bands at 71 k-points) on 16 vCPUs, summing to 8.0 min.", "BoltzTraP2, band interpolation and Boltzmann transport (12 atoms, 6 bands, 305 irreducible k-points): 3 s on 4 vCPUs (AMD EPYC).", "Together these used 2.1 vCPU-hours."]}}